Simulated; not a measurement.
{"formula": "Ba4(CN2)N2", "space_group": "Pnma", "property": "refractive index and optical absorption", "method": {"name": "r²SCAN by independent particles, moved to HSE06's gap, without excitons, local fields, phonons or spin–orbit coupling", "program": "dft", "known_error": "In our tests on 54 crystals with direct gaps over 1.2 eV, it missed the refractive index measured below the gap by 3% on average, while Abbe numbers were about a quarter too high, and absorption near the edge was often only half the measured."}, "notes": ["Local fields, which are strong in a molecule or a molecular ion, would lower the index most along its bonds, and can halve the birefringence.", "The onsets share the error of HSE06's gap. In our tests on 150 semiconductors to which it gave 1 to 4 eV, HSE06 missed the measured gap by 0.3 eV on average, and was up to about 1 eV too narrow in ionic ones.", "The remaining notes are on the crystal's structure and ground state.", "The gap in r²SCAN is typically 20 to 30% too narrow, by our tests."], "caution": "The crystal's structure or ground state is in some doubt; see the notes after the results.", "structure": {"cell": {"a": 13.131, "b": 3.999, "c": 15.083}, "sites": [["Ba", "4c", 0.0672, 0.25, 0.197], ["Ba", "4c", 0.1901, 0.25, 0.7568], ["Ba", "4c", 0.3631, 0.25, 0.4679], ["Ba", "4c", 0.4017, 0.25, 0.9187], ["C", "4c", 0.3424, 0.25, 0.1069], ["N", "4c", 0.0408, 0.25, 0.8661], ["N", "4c", 0.2042, 0.25, 0.3497], ["N", "4c", 0.2517, 0.25, 0.0857], ["N", "4c", 0.4333, 0.25, 0.1282]], "relaxed_in": "r²SCAN", "starting_structure": "a calculated one from the Materials Project"}, "values": {"refractive_index_at_long_wavelengths": 2.37, "electronic_permittivity": 5.64, "refractive_index_at_589_nm": 2.67, "refractive_index_at_589_nm_by_polarisation": {"along a": 2.77, "along b": 2.65, "along c": 2.58}, "birefringence_at_long_wavelengths": 0.185, "birefringence_at_589_nm": 0.192, "abbe_number": null, "onset_of_direct_absorption_at_1_per_μm_eV": 2.36, "onset_above_band_gap_eV": 0.34, "onset_of_direct_absorption_at_10_per_μm_eV": 2.68, "direct_absorption_at_589_nm_per_μm": 0, "efficiency_of_an_ideal_solar_cell_0.5_μm_thick_by_direct_absorption_percent": 13.5}, "ground_state": {"method": "r²SCAN", "program": "dft", "energy_above_hull_meV_per_atom": 0, "magnetic_order": "none"}, "notes_on_the_results": {"notes": ["Every transition is moved up by 0.62 eV, which makes the least direct gap 2.12 eV, as in HSE06. The band gap in HSE06 is 2.02 eV, and without phonons nothing is absorbed between the two.", "The transition across r²SCAN's least direct gap, at Γ, is weak: its Kane energy 2|p|²/m is 0.06 eV, as a mean over polarisations (0.00 along a, 0.00 along b and 0.19 along c). The first transition at that point whose mean Kane energy is 1 eV or more lies 1.41 eV higher.", "The polarisations' onsets lie close together: their spread, from where one reaches 1 per μm to where all do, is 0.06 eV.", "Up to 9 eV, the mean ε₂, smoothed by 0.1 eV, has peaks of 6.1 at 3.9 eV and 5.2 at 6.9 eV.", "The mean index rises by 0.3320 from 656 to 486 nm, for an Abbe number of 5.0, which doesn't count, since the crystal absorbs at or near those wavelengths.", "Sunlight (AM1.5G) offers 14.2 mA/cm² above the band gap of 2.02 eV, of which a film 500 nm thick on a mirror, with no reflection at its front, absorbs 8.6 by direct transitions. With only the radiative loss of a perfect absorber with that gap, a film's efficiency would be 13.5%.", "The remaining notes are on the crystal's structure and ground state.", "The crystal's relaxation moved far from the starting structure."]}, "run_times": {"this_property": ["HSE06 single point with band energies (36 atoms, 10 k-points, bands at 7 k-points): 34 s on 32 vCPUs (AMD EPYC).", "r²SCAN single point with independent-particle optics (36 atoms, 24 k-points, 356 bands, k·p interpolation between the k-points): 3.9 min on 4 vCPUs (AMD EPYC).", "r²SCAN single point with independent-particle optics (36 atoms, 24 k-points, 1 k-point for the optics, 131 empty bands): 36 s on 16 vCPUs (AMD EPYC).", "Together these used 43 vCPU-minutes."]}}